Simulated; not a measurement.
{"formula": "TlLuS2", "space_group": "R-3m", "property": "relaxed structure and formation energy", "method": {"name": "r²SCAN", "program": "our DFT code", "known_error": "On compounds other than oxides and halides in our tests, it missed measured formation enthalpies by 0.06 eV per atom and volumes by 1.6% on average. Its competing phases and elements may have used any of our builds. Put on one zero, their energies agreed within 0.13 meV per atom in nine of ten, but about one magnetic run in fifty ended in another state."}, "notes": ["A learned potential took the relaxation's first steps, and DFT finished it. No distortion of lower symmetry was looked for, except any that an order of spins or orbitals brings, so the crystal may be unstable against one.", "The values with spin–orbit coupling rest on a further run, with no atom moved. All the others leave it out. In our tests on six compounds, our DFT code and VASP differed by 0.01 eV per atom on average in the coupling's effect on the formation energy.", "The hull is built from a list of measured and predicted phases of these elements, in the same method. Most of those were relaxed by a learned potential and then loosely by DFT, which in a few left the potential's cell as it was.", "Without spin–orbit coupling, which lowers free atoms of Tl, Pb, Bi and Po, the cohesive energy is too high.", "The formation energy is relative to hcp Tl, hcp Lu (ferromagnetic in r²SCAN, unlike the real metal; the moments lower that metal by about 25 meV per Lu atom) and orthorhombic S₈.", "The gap in r²SCAN is typically 20 to 30% too narrow, by our tests.", "With spin–orbit coupling a gap in r²SCAN is usually too narrow, so it needn't be nearer the real one than the gap without."], "structure": {"cell": {"a": 3.924, "c": 22.548}, "sites": [["Tl", "3a", 0, 0, 0], ["Lu", "3b", 0, 0, 0.5], ["S", "6c", 0, 0, 0.2314]], "relaxed_in": "r²SCAN", "before_relaxation": {"source": "a calculated one from the Materials Project", "space_group": "R-3m", "cell": {"a": 3.92, "c": 22.505}, "sites": [["Tl", "3a", 0, 0, 0], ["Lu", "3b", 0, 0, 0.5], ["S", "6c", 0, 0, 0.2311]]}}, "values": {"formation_energy_eV_per_atom": -1.683, "energy_above_hull_meV_per_atom": 0, "cohesive_energy_eV_per_atom": 4.76, "band_gap_eV": 1.44, "gap_is_direct": false, "least_direct_gap_eV": 2.91, "density_g_per_cm3": 7.35, "volume_Å3_per_atom": 25.06, "magnetic_order": "none", "formation_energy_with_spin_orbit_eV_per_atom": -1.641, "band_gap_with_spin_orbit_eV": 1.28, "least_direct_gap_with_spin_orbit_eV": 2.7, "dimensions_of_bonding": 3, "is_polar": false, "nearest_neighbours_Å": {"Lu–S": 2.7, "Tl–S": 3.23}, "neighbours": {"Tl": "6 S at 3.23 Å", "Lu": "6 S at 2.70 Å [LuS₆ octahedron, angles 87 to 93°]", "S": "3 Lu at 2.70 Å and 3 Tl at 3.23 Å"}, "shortest_distances_of_other_pairs_Å": {"Tl–Tl": 3.92, "Lu–Lu": 3.92}, "lowest_mixture_of_other_formulas": [{"formula": "Tl3LuS3", "space_group": "P2_1/m", "share_of_atoms": 0.583, "formation_energy_eV_per_atom": -1.163, "structure_is_by_analogy": true}, {"formula": "Lu2S3", "space_group": "Fddd", "share_of_atoms": 0.417, "formation_energy_eV_per_atom": -2.325, "structure_is_by_analogy": true}], "energy_above_that_mixture_meV_per_atom": -36}, "notes_on_the_results": {"notes": ["Through its 6 S, Tl shares edges with 6 Tl and 6 Lu, and corners with 6 Lu. Through its 6 S, Lu shares edges with 6 Tl and 6 Lu, and corners with 6 Tl.", "Another structure of this formula, one built by analogy with a form of TlScS₂, in space group P6_3/mmc, is level with the crystal, and has nearly the same volume.", "The relaxed crystal is itself among the listed phases, one from the Materials Project, and the Materials Project or the COD lists a sample in its space group.", "No moments survive from a start with parallel spins.", "The band gap is indirect, from the zone-boundary point k = (0, 0, 1.5) to the zone-boundary point k = (0, 0.5, 1). The least direct gap lies at the zone-boundary point k = (0.5, 0, 0.5). Here k is in the reciprocal axes of the conventional cell."]}, "run_times": {"relaxation_and_ground_state": ["Our DFT code, r²SCAN single point, 2 runs (4 atoms): 3 s (64 k-points) and 4 s (100 k-points, spin-polarised) on 4 vCPUs (AMD EPYC).", "Our DFT code, r²SCAN relaxation, 2 runs (4 atoms): 7 s (100 k-points, 5 steps) and 7 s (400 k-points, 2 steps) on 4 vCPUs (AMD EPYC).", "Our DFT code, r²SCAN single point with band energies, 3 runs (4 atoms, 100 k-points): from 5 s (bands at 37 k-points) to 6 s (bands at 80 k-points) on 4 vCPUs (AMD EPYC), summing to 16 s.", "Our DFT code, r²SCAN+SOC single point with band energies (4 atoms, 64 k-points, bands at 10 k-points): 7 s on 4 vCPUs (AMD EPYC).", "Our DFT code, r²SCAN+SOC single point with band energies (4 atoms, 64 k-points, with a search for the band edges over many further k-points): 5 s on 16 vCPUs (AMD EPYC).", "Together these used 4.3 vCPU-minutes."]}}